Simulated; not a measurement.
{"formula": "Cs7TaAs4", "space_group": "Pmn2_1", "property": "electric field gradients and quadrupole couplings", "method": {"name": "r²SCAN+rVV10", "program": "dft", "known_error": "In our tests on 74 crystals, 83 quadrupole couplings of various elements lay typically 10% from the measured ones, and within 25% four times in five, though small ones can be far off."}, "notes": ["The gradients are for atoms at rest. Vzz is the tensor's principal value of largest size. A coupling is the size of eQVzz/h, for the isotope's tabulated quadrupole moment Q (Stone, IAEA, INDC(NDS)-0833, 2021). A site's number counts its element's sites in the structure's order.", "Spin–orbit coupling is left out, which can move the gradients at and beside Ta. In our tests it moved some heavy elements' by next to nothing, and Bi's in Bi₂Se₃ by over half.", "The remaining notes are on the crystal's structure and ground state.", "The gap in r²SCAN+rVV10 is typically 20 to 30% too narrow, by our tests."], "caution": "Some of these results are doubtful; see the notes after them.", "values": {"sites": {"Cs1": {"Vzz_1e21_V_per_m2": -8.63, "asymmetry": 0.56, "isotope": "133Cs", "quadrupole_coupling_size_MHz": 0.716, "highest_NQR_line_MHz": 0.148}, "Cs2": {"Vzz_1e21_V_per_m2": 8.17, "asymmetry": 0.32, "isotope": "133Cs", "quadrupole_coupling_size_MHz": 0.678, "highest_NQR_line_MHz": 0.144}, "Cs3": {"Vzz_1e21_V_per_m2": -9.4, "asymmetry": 0.57, "isotope": "133Cs", "quadrupole_coupling_size_MHz": 0.779, "highest_NQR_line_MHz": 0.161}, "Cs4": {"Vzz_1e21_V_per_m2": -15.1, "asymmetry": 0.23, "isotope": "133Cs", "quadrupole_coupling_size_MHz": 1.25, "highest_NQR_line_MHz": 0.267}, "Cs5": {"Vzz_1e21_V_per_m2": 7.82, "asymmetry": 0.12, "isotope": "133Cs", "quadrupole_coupling_size_MHz": 0.648, "highest_NQR_line_MHz": 0.139}, "Ta": {"Vzz_1e21_V_per_m2": -4.21, "asymmetry": 0.94, "isotope": "181Ta", "quadrupole_coupling_size_MHz": 322, "highest_NQR_line_MHz": 62.5}, "As1": {"Vzz_1e21_V_per_m2": 5.59, "asymmetry": 0.8, "Vzz_axis": "at 84° to its shortest bond (to Ta)", "isotope": "75As", "quadrupole_coupling_size_MHz": 42.0, "highest_NQR_line_MHz": 23.1}, "As2": {"Vzz_1e21_V_per_m2": -5.26, "asymmetry": 0.2, "Vzz_axis": "towards a neighbouring Ta", "isotope": "75As", "quadrupole_coupling_size_MHz": 39.6, "highest_NQR_line_MHz": 19.9}, "As3": {"Vzz_1e21_V_per_m2": -3.74, "asymmetry": 0.74, "Vzz_axis": "towards a neighbouring Ta", "isotope": "75As", "quadrupole_coupling_size_MHz": 28.1, "highest_NQR_line_MHz": 15.3}}}, "structure": {"cell": {"a": 10.895, "b": 9.943, "c": 8.795}, "sites": [["Cs", "2a", 0, 0.0334, 0], ["Cs", "2a", 0, 0.3471, 0.2064], ["Cs", "2a", 0, 0.9114, 0.4662], ["Cs", "4b", 0.204, 0.5368, 0.4841], ["Cs", "4b", 0.2098, 0.1717, 0.6683], ["Ta", "2a", 0, 0.6783, 0.8675], ["As", "2a", 0, 0.4354, 0.7958], ["As", "2a", 0, 0.6869, 0.1495], ["As", "4b", 0.19, 0.8007, 0.778]], "relaxed_in": "r²SCAN+rVV10", "starting_structure": "a calculated one from the Open Quantum Materials Database"}, "ground_state": {"method": "r²SCAN+rVV10", "program": "dft", "energy_above_hull_meV_per_atom": 0, "magnetic_order": "none"}, "notes_on_the_results": {"notes": ["By Löwdin's projections, As1's p orbital along the axis of Vzz holds 1.28 electrons, and the two across it 1.30 each on average; As2's p orbital along the axis of Vzz holds 1.28 electrons, and the two across it 1.28 each on average; As3's p orbital along the axis of Vzz holds 1.31 electrons, and the two across it 1.30 each on average. These counts move charge from anions to cations, so they compare only between sites with like neighbours, and to about 0.03 electron. In our tests an imbalance of under 0.2 electron followed the gradient poorly.", "Where the asymmetry is near 1, Vzz's sign and axis say little."]}, "run_times": {"this_property": ["r²SCAN+rVV10 single point with electric field gradients (24 atoms, 54 k-points): 46 s on 16 vCPUs (Intel Xeon).", "r²SCAN+rVV10 single point (24 atoms, 54 k-points): 68 s on 16 vCPUs (Intel Xeon).", "Together these used 30 vCPU-minutes."]}}